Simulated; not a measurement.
{"formula": "Cu2P2O7", "space_group": "C2/m", "property": "orbital make-up of the electronic states", "method": {"name": "r²SCAN+U (U = 3 eV on Cu), with Löwdin's projections of the states", "program": "our DFT code", "known_error": "In our tests on eleven compounds of Cr to Ni, VASP's U, which acts on other orbitals than our DFT code's, gave the d states 1 to 9 points more of the valence edge, in one made the lowest empty state another band's, and moved the d states' centre up by up to 0.4 eV and the anion's p down by up to 0.6 in the five where those were compared, while another choice of orbitals often changes a share by 10 to 60% of itself."}, "notes": ["Our DFT code projects the states on free atoms' orbitals, made orthogonal by Löwdin's method, and our own script averages over energy, so counts and shares are approximate.", "A shell's centre is the mean energy of the middle 80% of its filled states, over all its element's atoms, and its marks are the means around their 10% and 90% points. Its count includes its share of the bonds, so a formally empty shell has one too.", "Energies are from the valence-band top, and states are counted down to −12 eV. A shell may have gaps between its marks, so its centre is a mean and needn't be a level. Weight in a distant band can pull a mark far out, and the centre too.", "The U lowers the filled states of the shell that it acts on and raises the empty ones, so these figures depend on its size.", "The shares of the highest filled and the lowest empty state are means over any states that are degenerate with them. Those within 0.3 eV can differ, since a flatter band nearby can outweigh that state.", "The rest of the states lies in shells that aren't named, such as most elements' outer s, or in no orbital, as between the atoms. Most metals' empty p shells aren't projected on, so their neighbours' counts and shares take in part of that weight.", "The remaining notes are on the crystal's structure and ground state.", "In our tests on ten oxides and oxychlorides of divalent Cu, the gap in r²SCAN with a U missed measured ones by 0.4 eV on average, and was from 1.0 too narrow to 0.4 too wide.", "r²SCAN+U can choose the wrong magnetic order, or give one to a crystal that really has none."], "caution": "Some of these results are doubtful; see the notes after them.", "structure": {"cell": {"a": 6.892, "b": 8.129, "c": 4.571, "beta": 109.56}, "sites": [["Cu", "4g", 0, 0.3119, 0], ["P", "4i", 0.2008, 0, 0.4081], ["O", "2c", 0, 0, 0.5], ["O", "4i", 0.3794, 0, 0.7209], ["O", "8j", 0.204, 0.1549, 0.2269]], "relaxed_in": "r²SCAN+U (U = 3 eV on Cu)", "starting_structure": "a calculated one from the Open Quantum Materials Database"}, "values": {"filled_shells": {"Cu 3d": {"electrons_per_atom": 9.2, "centre_eV": -3.05, "lower_mark_eV": -5.4, "upper_mark_eV": -1.2}, "P 3p": {"electrons_per_atom": 1.1, "centre_eV": -5.77, "lower_mark_eV": -10.0, "upper_mark_eV": -2.1}, "O 2p": {"electrons_per_atom": 5.1, "centre_eV": -3.27, "lower_mark_eV": -7.3, "upper_mark_eV": -0.6}}, "shares_within_0.3_eV_of_the_valence_band_top_percent": {"O 2p": 83, "Cu 3d": 14, "the rest": 2}, "shares_within_0.3_eV_of_the_conduction_band_bottom_percent": {"Cu 3d": 72, "O 2p": 21, "P 3p": 1, "the rest": 5}, "shares_of_the_highest_filled_state_percent": {"O 2p": 80, "Cu 3d": 18, "the rest": 2}, "shares_of_the_lowest_empty_state_percent": {"Cu 3d": 73, "O 2p": 20, "P 3p": 2, "the rest": 6}}, "ground_state": {"method": "r²SCAN+U", "program": "our DFT code", "energy_above_hull_meV_per_atom": 0, "magnetic_order": "antiferromagnetic"}, "notes_on_the_results": {"notes": ["What a shell has below the lowest energy that is counted, as in the 2s bands of N, O and F, is left out, so its count can be short. That limit may run through a band here, so the marks and centres of P 3p may depend on it.", "The remaining notes are on the crystal's structure and ground state.", "The crystal's relaxation began in space group P1 with 11 atoms in the primitive cell, and ended within 0.03 Å of the higher symmetry of space group C2/m.", "The electrons with a U may settle in several states, and this is the lowest that a search found in this cell."]}, "run_times": {"this_property": ["Our DFT code, r²SCAN+U single point with density of states (22 atoms, 75 k-points, 847-point k-mesh for the density of states, spin-polarised): 2.1 min on 16 vCPUs (AMD EPYC)."]}}